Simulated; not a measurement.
{"formula": "YbIr", "space_group": "Pm-3m", "property": "relaxed structure and formation energy", "method": {"name": "r²SCAN", "program": "our DFT code", "known_error": "On alloys and other crystals with few anions or none in our tests, it missed measured formation enthalpies by 0.05 eV per atom and volumes by 1.5% on average."}, "notes": ["A learned potential took the relaxation's first steps, and DFT finished it. No distortion of lower symmetry was looked for, except any that an order of spins or orbitals brings, so the crystal may be unstable against one.", "The values with spin–orbit coupling rest on a further run, with no atom moved and the spins started along c. All the others leave it out. In our tests on six compounds, our DFT code and VASP differed by 0.01 eV per atom on average in the coupling's effect on the formation energy.", "The hull is built from a list of measured and predicted phases of these elements, in the same method. Most of those were relaxed by a learned potential and then loosely by DFT, which in a few left the potential's cell as it was.", "In our tests the cohesive energies of 22 transition metals missed by 0.4 eV per atom on average, and a compound carries its elements' errors in proportion.", "The states at the Fermi level are averaged over about 0.1 eV.", "The formation energy is relative to fcc Yb and fcc Ir.", "Our list of phases has no other structure of this formula, so none was compared.", "r²SCAN binds trivalent Yb too weakly, by about 0.6 eV for each Yb atom beyond its usual error, and divalent YbCl₂ by 0.4, in our tests against measurement. It also puts Yb's filled 4f levels too high, which narrows the gap of a compound of divalent Yb or closes it.", "r²SCAN can give a metal moments that are too large, or that the real one lacks, and can choose the wrong order."], "caution": "Some of these results are doubtful; see the notes after them.", "values": {"formation_energy_eV_per_atom": -0.631, "energy_above_hull_meV_per_atom": 61, "cohesive_energy_eV_per_atom": 5.2, "band_gap_eV": 0.0, "states_at_fermi_level_per_eV_per_atom": 1.67, "unenhanced_sommerfeld_coefficient_mJ_per_K2_per_mol_of_atoms": 3.94, "density_g_per_cm3": 16.03, "volume_Å3_per_atom": 18.92, "magnetic_order": "ferromagnetic", "kind_of_order_is_decided_in_this_method": true, "net_moment_μB_per_formula_unit": 0.66, "formation_energy_with_spin_orbit_eV_per_atom": -0.642, "band_gap_with_spin_orbit_eV": 0.0, "states_at_fermi_level_with_spin_orbit_per_eV_per_atom": 4.16, "dimensions_of_bonding": 3, "is_polar": false, "nearest_neighbours_Å": {"Yb–Ir": 2.91}, "neighbours": {"Yb": "8 Ir at 2.91 Å and 6 Yb at 3.36 Å", "Ir": "8 Yb at 2.91 Å and 6 Ir at 3.36 Å"}, "lowest_mixture_of_other_formulas": [{"formula": "Yb5Ir3", "space_group": "P4/ncc", "share_of_atoms": 0.571, "formation_energy_eV_per_atom": -0.665, "structure_is_from": "the Materials Project"}, {"formula": "YbIr2", "space_group": "Fd-3m", "share_of_atoms": 0.429, "formation_energy_eV_per_atom": -0.729, "structure_is_from": "the Materials Project"}], "energy_above_that_mixture_meV_per_atom": 61}, "measured": ["Measured at an unlisted temperature: a = 3.346 Å (Revue de Chimie Minerale 13, 55, 1976; COD 1523887). The relaxed volume is 1.0% larger.", "Measured: volume 18.73 Å³/atom (diffraction)."], "structure": {"cell": {"a": 3.357}, "sites": [["Yb", "1a", 0, 0, 0], ["Ir", "1b", 0.5, 0.5, 0.5]], "relaxed_in": "r²SCAN", "before_relaxation": {"source": "a measured one from the Crystallography Open Database", "space_group": "Pm-3m", "cell": {"a": 3.346}, "sites": [["Yb", "1a", 0, 0, 0], ["Ir", "1b", 0.5, 0.5, 0.5]]}}, "notes_on_the_results": {"notes": ["The relaxed crystal is itself among the listed phases, one from the Materials Project, and the Materials Project or the COD lists a sample in its space group.", "Spin–orbit coupling's change in the states at the Fermi level is so large that it may come from a sharp peak in the density of states, and is then unreliable.", "Spin–orbit coupling takes its largest spin moment from 0.63 to 0.43 μB."]}, "run_times": {"relaxation_and_ground_state": ["Our DFT code, r²SCAN single point, 6 runs: from 3 s (2 atoms, 2,048 k-points, light settings) to 73 s (4 atoms, 1,024 k-points, spin-polarised, light settings) on 4 vCPUs (AMD EPYC), summing to 2.1 min.", "Our DFT code, r²SCAN single point (8 atoms, 512 k-points, spin-polarised, light settings): 20 s on 16 vCPUs (AMD EPYC).", "Our DFT code, r²SCAN relaxation, 2 runs (2 atoms, spin-polarised): 58 s (2,000 k-points, 6 steps) and 81 s (5,488 k-points, 4 steps) on 4 vCPUs (AMD EPYC).", "Our DFT code, r²SCAN relaxation (4 atoms, 2,744 k-points, spin-polarised, 5 steps): 83 s on 16 vCPUs (AMD EPYC).", "Our DFT code, r²SCAN single point with band energies (2 atoms, 5,488 k-points, bands at 204 k-points, spin-polarised): 38 s on 4 vCPUs (AMD EPYC).", "Our DFT code, r²SCAN single point with density of states (2 atoms, 3,456 k-points, spin-polarised): 28 s on 4 vCPUs (AMD EPYC).", "Our DFT code, r²SCAN+SOC single point with density of states (2 atoms, 3,456 k-points): 4.5 min on 4 vCPUs (AMD EPYC).", "Together these used 67 vCPU-minutes."]}}